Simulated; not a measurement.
{"formula": "TlInS2", "space_group": "C2/c", "property": "effective masses", "method": {"name": "r²SCAN+rVV10 without spin–orbit coupling or phonons, as the bare bands' conductivity masses, averaged over each edge's carriers at 300 K", "program": "The DFT code and BoltzTraP2 26.3.1", "known_error": "In our tests against HSE06 with spin–orbit coupling, r²SCAN's mean masses were 8% off for the electrons of 12 semiconductors and 13% off for the holes of nine, which were mostly too light."}, "notes": ["A carrier's mass is the harmonic mean over directions.", "The distance to the next band is the least at one k-point, among the states within 0.1 eV of the edge.", "Spin–orbit coupling on its heavy atoms can change the masses markedly.", "The remaining notes are on the crystal's structure and ground state.", "The gap in r²SCAN+rVV10 is typically 20 to 30% too narrow, by our tests."], "caution": "The crystal's structure or ground state is in some doubt; see the notes after the results.", "values": {"electron_mass_mₑ": 0.28, "electron_masses_by_direction_mₑ": {"at 16° from c": 0.19, "along b": 0.34, "at 16° from the normal to the bc plane": 0.4}, "electron_density_of_states_mass_mₑ": 0.28, "effective_density_of_conduction_states_at_300_K_per_cm3": 3.7e+18, "conduction_bottom_at": "Γ", "distance_to_the_next_conduction_band_eV": 0.15, "hole_mass_mₑ": 0.44, "hole_masses_by_direction_mₑ": {"at 6° from c": 0.23, "along b": 0.72, "at 6° from the normal to the bc plane": 0.84}, "hole_density_of_states_mass_mₑ": 0.5, "effective_density_of_valence_states_at_300_K_per_cm3": 8.8e+18, "valence_top_at": "Γ", "distance_to_the_next_valence_band_eV": 0.53}, "structure": {"cell": {"a": 10.951, "b": 10.943, "c": 15.078, "beta": 107.16}, "sites": [["Tl", "8f", 0.0676, 0.2351, 0.3817], ["Tl", "8f", 0.1907, 0.487, 0.122], ["In", "8f", 0.0863, 0.1537, 0.6522], ["In", "8f", 0.1648, 0.399, 0.8574], ["S", "4e", 0, 0.4697, 0.25], ["S", "4e", 0, 0.9831, 0.25], ["S", "8f", 0.0598, 0.2923, 0.9577], ["S", "8f", 0.1881, 0.0498, 0.5476], ["S", "8f", 0.2365, 0.2311, 0.2354]], "relaxed_in": "r²SCAN+rVV10", "starting_structure": "a calculated one from the Materials Project"}, "ground_state": {"method": "r²SCAN+rVV10", "program": "dft", "energy_above_hull_meV_per_atom": 35, "magnetic_order": "none"}, "notes_on_the_results": {"notes": ["The remaining notes are on the crystal's structure and ground state.", "The crystal's relaxation moved far from the starting structure.", "The crystal lies 35 meV per atom above another structure of this formula, a measured one (COD 7222901) in space group P6_3/mmc."]}, "run_times": {"this_property": ["r²SCAN+rVV10 single point with band energies, 6 runs (32 atoms, 16 k-points): from 14 s (bands at 23 k-points) to 5.0 min (bands at 320 k-points) on 16 vCPUs, summing to 9.6 min.", "BoltzTraP2, band interpolation and Boltzmann transport (32 atoms, 5 bands, 555 irreducible k-points): 13 s on 4 vCPUs (AMD EPYC).", "Together these used 2.6 vCPU-hours."]}}